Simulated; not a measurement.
{"formula": "SrV4S7", "space_group": "P2_1/c", "property": "Bader charges", "method": {"name": "r²SCAN, with Bader's analysis of the density", "program": "our DFT code", "known_error": "In our tests on over 100 crystals, our DFT code's and VASP's mean charges of an element differed by 0.01 e in the median, and by about 0.3 e at most, in perchlorates, where our DFT code's match a calculation with all the electrons."}, "notes": ["Sites are numbered by element in the order of the structure's list, and are given only where an element's atoms differ by 0.05 e or more.", "A Bader charge is not an oxidation state: in a salt it's usually smaller, and in an alloy it also counts how the atoms share the space.", "Our own script averages the atoms' charges, and gives any maximum of the density on a bond between two like atoms of a non-metal or metalloid to those atoms.", "Electrons between the atoms, as in an electride, count as an atom's unless the density has a maximum there.", "The remaining notes are on the crystal's structure and ground state.", "Without a U, r²SCAN can turn an insulating sulfide or selenide with moments into a metal, as r²SCAN did GaV₄S₈ in our tests, though most such metals had no gap in HSE06 either.", "r²SCAN can give a metal moments that are too large, or that the real one lacks, and can choose the wrong order.", "r²SCAN's large moments on V made several metals' volumes over 5% too large in our tests."], "caution": "The crystal's structure or ground state is in some doubt; see the notes after the results.", "values": {"mean_charges_e": {"Sr": 1.63, "V": 1.5, "S": -1.09}, "charges_of_unlike_sites_e": {"S1": -1.02, "S2": -1.17, "S3": -1.08, "S4": -1.04, "S5": -1.04, "S6": -1.12, "S7": -1.15}, "mean_basin_volumes_Å3": {"Sr": 20.3, "V": 9.5, "S": 24.2}}, "structure": {"cell": {"a": 6.765, "b": 22.652, "c": 5.943, "beta": 90.35}, "sites": [["Sr", "4e", 0.1256, 0.17, 0.4401], ["V", "4e", 0.1341, 0.5001, 0.293], ["V", "4e", 0.3644, 0.7471, 0.3887], ["V", "4e", 0.3644, 0.626, 0.7719], ["V", "4e", 0.3815, 0.0039, 0.2309], ["S", "4e", 0.1236, 0.066, 0.0867], ["S", "4e", 0.1242, 0.7014, 0.6455], ["S", "4e", 0.1247, 0.5541, 0.9193], ["S", "4e", 0.3617, 0.6702, 0.1294], ["S", "4e", 0.3737, 0.566, 0.4353], ["S", "4e", 0.3752, 0.0598, 0.5875], ["S", "4e", 0.3972, 0.2021, 0.8501]], "relaxed_in": "r²SCAN", "starting_structure": "a calculated one from the Open Quantum Materials Database"}, "ground_state": {"method": "r²SCAN", "program": "our DFT code", "energy_above_hull_meV_per_atom": 37, "magnetic_order": "antiferromagnetic"}, "notes_on_the_results": {"notes": ["The remaining notes are on the crystal's structure and ground state.", "Against the structure on which the magnetic orders were first compared, the lowest one's relaxation strains the crystal by up to 1.5% and shifts atoms by up to 0.11 Å."]}, "run_times": {"this_property": ["Our DFT code, r²SCAN single point with Bader charges (96 atoms, 56 k-points, spin-polarised): 11 min on 32 vCPUs (Intel Xeon)."]}}